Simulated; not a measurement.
{"title": "H(g) + Cl* → HCl(g), at a surface Si atom on otherwise H-covered 3C-SiC(001)-2×1", "sort": "abstraction by a radical", "process": "epitaxy on 3C-SiC from the vapour, or its doping, pretreatment or contamination", "equation": "H(g) + Cl* → HCl(g)", "surface": "H-covered 3C-SiC(001)-2×1: rows of dimers, eight to a cell, on the face that ends in Si. Each dangling bond bears H, except at the reacting site. The site is the two atoms of one dimer (Si and Si), of which the first bears Cl and the second H. The step takes place at the first of those two atoms. In the equation, * marks a group on the surface.", "molecules": ["atomic hydrogen"], "series": [{"series": "abstraction by a radical, as the crystal changes (reaction: H(g) + Cl* → HCl(g); face: (001)-2×1; cover of the other sites: H; other atom's group: H)", "what_changes": "the crystal", "here": "3C-SiC, at a surface Si atom"}, {"series": "abstraction by a radical, as the reaction changes (crystal: 3C-SiC; face: (001)-2×1; cover of the other sites: H; other atom's group: H; at a surface Si atom)", "what_changes": "the reaction", "here": "H(g) + Cl* → HCl(g)"}], "method": {"slab": "The slab has 7 atomic layers, and was built at the bulk's r²SCAN+rVV10 lattice constants. Its lowest two layers are held, as is the underside's ending of H on dimers. The top's reconstruction and cover were chosen, and weren't tested against others. For this record DFT relaxed all but the 48 held atoms of the slab's 144 (Si₆₄C₄₈H₃₁Cl), in a periodic cell of 12.31 by 12.31 Å at 90° (1.52 nm²) that is 25 Å high.", "dft": "Plane-wave PAW DFT in our DFT code, with a cutoff of 510 eV (around which the plane waves fade out), a 2×2 mesh of k-points shifted from Γ by 0.5 and 0.5 of a step, Gaussian smearing of 0.02 eV and a dipole correction. Each gas is one molecule in a box, at the same cutoff. Structures were converged on r²SCAN+rVV10's own forces, to 0.03 eV/Å unless a doubt says otherwise, by our optimiser, in which a learned potential only chooses the next point. Each energy is then a single point with a search for lower electronic states, magnetic ones included. The values in HSE06-D3(BJ), rev-vdW-DF2, RPBE and ωB97M-V are such single points on r²SCAN+rVV10's structures, and not those methods' own minima or saddles. RPBE has no dispersion term, so can put a state that dispersion binds, as it does a large adsorbed molecule, far too high.", "search": "Paths were searched with the potential PET-MAD (PET-MAD-S 1.6, learned from r²SCAN without spin), with D3(BJ) added. From 1 choice of reacting atoms it relaxed 80 poses with the bonds half made, tried to climb from 11 of them to saddles, and drove the bonds from 26 other starts, and found 1 path. One of the lowest paths was then tried in DFT. Each saddle has a negative curvature in DFT, and was followed down on both sides. A lower path, or another reaction altogether, may exist. Any barrier between the gas and the path's start wasn't searched for in DFT.", "zero_point_terms": "They are harmonic, from the vibrations of 9 atoms at and around the reacting bonds, with all the others held. Each is for r²SCAN+rVV10's own states, and needn't suit a method whose value is between others.", "warnings": "The optimiser's points go through the program's interface for dynamics, which can warn of a trajectory's energy whenever the search jumps to an unrelated structure. A real change of electronic state at a given structure shows against its single point, and is then listed as a doubt."}, "known_errors": ["This sort of step missed our check against measurements. Against 3 measured activation energies for an H atom to take hydrogen from silicon or diamond, with zero-point terms added and the lowest of our mechanisms for each, r²SCAN+rVV10 was off by 0.15 eV on average (131% of their mean size), and too low in each. Most of that error is diamond's, as silicon has almost no barrier.", "In 94 random steps of this kind, a second search with two to four times the tries found a path more than 0.1 eV lower, or one with no barrier, in 6, where barriers averaged 1.0 eV. Six slower ones hadn't ended, and neither search can find a mechanism that wasn't among its routes.", "On our structures, mostly of non-metals, VASP's single points repeated 133 of r²SCAN+rVV10's barriers to 0.008 eV on average (1% of their mean size), and 159 reaction energies to 0.012 eV (1%). A finer k-mesh moved such values by under 0.01 eV on average (under 1%), and by 0.17 eV at most.", "Energies are electronic ones, extrapolated to no smearing, with no zero-point, thermal or entropy terms and no spin–orbit coupling. They hold for this slab and coverage, and the slab's size wasn't varied for this case."], "reacting_bonds": {"site_and_mechanism": "the radical bonds to the Cl atom", "bonds_to_form": ["H145–Cl144"], "bonds_to_break": ["Si11–Cl144"]}, "outcome": "One saddle was found on the path.", "values": [{"quantity": "barrier", "definition": "The energy of the saddle less that of intermediate 1.", "eV": {"r²SCAN+rVV10": 0.4, "HSE06-D3(BJ)": 0.53, "rev-vdW-DF2": 0.25, "RPBE": 0.27, "ωB97M-V": 0.7}, "agreement": "The slab's 4 methods with dispersion span 0.45 eV, or 112% of r²SCAN+rVV10's value.", "zero_point_term_to_add_eV": {"r²SCAN+rVV10": 0.02}}, {"quantity": "saddle's energy from the gas", "definition": "The energy of the saddle less that of the reactants apart. It's negative where the saddle lies below the gas's level.", "eV": {"r²SCAN+rVV10": 0.33, "HSE06-D3(BJ)": 0.49, "rev-vdW-DF2": 0.18, "RPBE": 0.31, "ωB97M-V": 0.72}, "agreement": "The slab's 4 methods with dispersion agree on the sign, and span 0.54 eV, or 164% of r²SCAN+rVV10's value. RPBE, without dispersion, has the same sign as r²SCAN+rVV10.", "zero_point_term_to_add_eV": {"r²SCAN+rVV10": 0.03}}, {"quantity": "reverse barrier", "definition": "The energy of the saddle less that of the path's end.", "eV": {"r²SCAN+rVV10": 0.55, "HSE06-D3(BJ)": 0.57, "rev-vdW-DF2": 0.56, "RPBE": 0.79, "ωB97M-V": 0.77}, "agreement": "The slab's 4 methods with dispersion span 0.22 eV, or 40% of r²SCAN+rVV10's value.", "zero_point_term_to_add_eV": {"r²SCAN+rVV10": -0.12}}, {"quantity": "largest rise", "definition": "Each method's own largest rise from one state to a later one, between the reactants and the products, among the states that it calculated. In r²SCAN+rVV10 it's from intermediate 1 to the saddle.", "eV": {"r²SCAN+rVV10": 0.4, "HSE06-D3(BJ)": 0.53, "rev-vdW-DF2": 0.25, "RPBE": 0.31, "ωB97M-V": 0.72}, "agreement": "The slab's 4 methods with dispersion span 0.47 eV, or 118% of r²SCAN+rVV10's value.", "zero_point_term_to_add_eV": {"r²SCAN+rVV10": 0.02}}, {"quantity": "adsorption energy", "definition": "The energy of intermediate 1 less that of the reactants apart. It's negative where the gas binds, before it reacts. Only places near the reacting sites were searched.", "eV": {"r²SCAN+rVV10": -0.07, "HSE06-D3(BJ)": -0.04, "rev-vdW-DF2": -0.07, "RPBE": 0.04, "ωB97M-V": 0.02}, "agreement": "The slab's 4 methods with dispersion lie on both sides of zero, and span 0.09 eV. RPBE, without dispersion, has the opposite sign to r²SCAN+rVV10.", "zero_point_term_to_add_eV": {"r²SCAN+rVV10": 0.02}}, {"quantity": "reaction energy", "definition": "The energy of the products apart less that of the reactants apart. It's negative where the step releases energy. The surface after was relaxed from this path's end, and may not be in its lowest form.", "eV": {"r²SCAN+rVV10": -0.11, "HSE06-D3(BJ)": 0.07, "rev-vdW-DF2": -0.26, "RPBE": -0.52, "ωB97M-V": 0.07}, "agreement": "The slab's 4 methods with dispersion disagree on the sign, and span 0.33 eV, or 300% of r²SCAN+rVV10's value. RPBE, without dispersion, has the same sign as r²SCAN+rVV10.", "zero_point_term_to_add_eV": {"r²SCAN+rVV10": 0.13}}, {"quantity": "reaction energy before anything leaves", "definition": "The energy of the path's end less that of the reactants apart.", "eV": {"r²SCAN+rVV10": -0.22, "HSE06-D3(BJ)": -0.08, "rev-vdW-DF2": -0.38, "RPBE": -0.48, "ωB97M-V": -0.05}, "agreement": "The slab's 4 methods with dispersion agree on the sign, and span 0.33 eV, or 150% of r²SCAN+rVV10's value. RPBE, without dispersion, has the same sign as r²SCAN+rVV10.", "zero_point_term_to_add_eV": {"r²SCAN+rVV10": 0.16}}, {"quantity": "desorption energy of what leaves", "definition": "The energy of the products apart less that of the path's end. It includes the surface's relaxation afterwards, and no barrier to it was searched for.", "eV": {"r²SCAN+rVV10": 0.11, "HSE06-D3(BJ)": 0.15, "rev-vdW-DF2": 0.12, "RPBE": -0.04, "ωB97M-V": 0.12}, "agreement": "The slab's 4 methods with dispersion agree on the sign, and span 0.04 eV, or 36% of r²SCAN+rVV10's value. RPBE, without dispersion, has the opposite sign to r²SCAN+rVV10.", "zero_point_term_to_add_eV": {"r²SCAN+rVV10": -0.02}}], "rate_constants": {"about": "log₁₀ of rates in s⁻¹ over one saddle at one site, by harmonic transition-state theory. Each takes its method's energies, and r²SCAN+rVV10's quantum vibrations of the atoms that the zero-point terms cover, with those under 50 cm⁻¹ raised to that. The spread is that of the methods with dispersion. It isn't the whole error, since tunnelling, other paths, anharmonic motion and the other atoms' entropy are left out. None is given where a barrier is too low for the theory, or from a molecule that the method binds by under 3kT. They haven't been checked against measurements, and aren't rates of growth or etching.", "tables": [{"of": "From the gas over the saddle. It's for a free site and an ideal gas at 1 Torr, and holds while adsorbed molecules mostly desorb again. None is given where they would mostly fill the site.", "rates": [{"celsius": 1100, "log10_per_second": {"r²SCAN+rVV10": 4.5, "HSE06-D3(BJ)": 3.9, "rev-vdW-DF2": 5.1, "RPBE": 4.6, "ωB97M-V": 3.1}, "spread_in_decades": 2.0}, {"celsius": 1350, "log10_per_second": {"r²SCAN+rVV10": 4.7, "HSE06-D3(BJ)": 4.2, "rev-vdW-DF2": 5.2, "RPBE": 4.8, "ωB97M-V": 3.5}, "spread_in_decades": 1.7}, {"celsius": 1600, "log10_per_second": {"r²SCAN+rVV10": 4.9, "HSE06-D3(BJ)": 4.4, "rev-vdW-DF2": 5.3, "RPBE": 4.9, "ωB97M-V": 3.8}, "spread_in_decades": 1.5}]}]}, "notes": ["Where two minima follow each other on the path, the saddle between them wasn't located. They can differ in conformation or in bonding.", "In the potential, 1 of the 1 paths that were found reached the product with no saddle."], "states": {"about": "All of these are r²SCAN+rVV10's, unless a key names another method. An atom's number is its place in the cell, and a bonded neighbour is any atom within about 1.3 times the sum of the covalent radii, which at a saddle can be a mere contact. Energies count from the surface before the step, with any arriving gas far away. An imaginary wavenumber is from DFT's curvature along a direction that the optimiser's model gave, so its size is a lower limit. Stiff vibrations are the harmonic ones above 1300 cm⁻¹, of the atoms around the reacting bonds alone. Bader's charges are left out where their basins were doubtful, and on a slab with covalent bonds between like atoms, where their signs can mislead. Löwdin's are on another scale, and are too positive by the electrons that their orbitals miss, as their mean shows. Atoms' moments are Hirshfeld's. A slab's gap and edges are those of the whole thin slab at its k-points, surface states and underside included, so they aren't the material's own. Those points omit Γ, so they can overstate even the slab's gap, and serve only to compare states. Where a molecule has no bound empty level, its LUMO is a state of its box. The dipole is the whole cell's, and is positive where its positive end is on top.", "in_order": [{"state": "the surface before the step", "is": "a minimum", "lengths_Å": {"Si11–Cl144": 2.08}, "stiff_vibrations_per_cm": [2207], "bonded_neighbours_Å": {"Si11": "C23 1.88, C27 1.88, Cl144 2.08, Si12 2.35", "Cl144": "Si11 2.08"}, "loewdin_charges_e": {"Si11": 0.83, "Cl144": -0.24, "mean of all atoms": 0.04}, "gap_eV": {"r²SCAN+rVV10": 2.5, "HSE06-D3(BJ)": 3.04}, "band_edges_from_the_vacuum_eV": {"r²SCAN+rVV10": {"highest_filled": -5.64, "lowest_empty": -3.14}, "HSE06-D3(BJ)": {"highest_filled": -5.97, "lowest_empty": -2.93}}, "dipole_e_Å": 0.02}, {"state": "the arriving gas", "is": "an atom of H", "bonded_neighbours_Å": {"H145": "none"}, "loewdin_charges_e": {"H145": 0.0, "mean of all atoms": 0.0}, "moments_muB": {"molecule": 1.0, "H145": 1.0}}, {"state": "the path's start", "is": "a minimum", "energy_eV": -0.02, "lengths_Å": {"H145–Cl144": 2.96, "Si11–Cl144": 2.08}}, {"state": "intermediate 1", "is": "a minimum", "energy_eV": -0.07, "lengths_Å": {"H145–Cl144": 3.19, "Si11–Cl144": 2.08}, "stiff_vibrations_per_cm": [2208], "bonded_neighbours_Å": {"Si11": "C23 1.87, C27 1.88, Cl144 2.08, Si12 2.35", "Cl144": "Si11 2.08", "H145": "none"}, "loewdin_charges_e": {"Si11": 0.83, "Cl144": -0.23, "H145": 0.0, "mean of all atoms": 0.04}, "moments_muB": {"cell": 1.0, "H145": 0.91}, "gap_eV": {"r²SCAN+rVV10": 2.5, "HSE06-D3(BJ)": 3.04}, "dipole_e_Å": 0.0}, {"state": "the saddle", "is": "a saddle", "energy_eV": 0.33, "lengths_Å": {"H145–Cl144": 1.58, "Si11–Cl144": 2.31}, "angles_deg": {"Si11–Cl144–H145": 178}, "imaginary_wavenumber_per_cm": 505, "stiff_vibrations_per_cm": [2209], "bonded_neighbours_Å": {"Si11": "C23 1.88, C27 1.88, Cl144 2.31, Si12 2.35", "Cl144": "H145 1.58, Si11 2.31", "H145": "Cl144 1.58"}, "loewdin_charges_e": {"Si11": 0.69, "Cl144": -0.18, "H145": 0.05, "mean of all atoms": 0.04}, "moments_muB": {"cell": 1.0, "H145": 0.44, "Si11": 0.22, "Cl144": 0.17}, "gap_eV": {"r²SCAN+rVV10": 1.82, "HSE06-D3(BJ)": 2.17}, "dipole_e_Å": -0.01}, {"state": "the path's end", "is": "a minimum", "energy_eV": -0.22, "lengths_Å": {"H145–Cl144": 1.28, "Si11–Cl144": 3.56}, "stiff_vibrations_per_cm": [2208, 2918], "bonded_neighbours_Å": {"Si11": "C27 1.89, C23 1.89, Si12 2.39", "Cl144": "H145 1.28", "H145": "Cl144 1.28"}, "loewdin_charges_e": {"Si11": 0.49, "Cl144": -0.19, "H145": 0.28, "mean of all atoms": 0.04}, "moments_muB": {"cell": 1.0, "Si11": 0.55}, "gap_eV": {"r²SCAN+rVV10": 1.57, "HSE06-D3(BJ)": 1.97}, "dipole_e_Å": 0.33}, {"state": "the surface after the step", "is": "a minimum", "stiff_vibrations_per_cm": [2207], "bonded_neighbours_Å": {"Si11": "C27 1.89, C23 1.89, Si12 2.39"}, "loewdin_charges_e": {"Si11": 0.49, "mean of all atoms": 0.04}, "moments_muB": {"cell": 1.0, "Si11": 0.58}, "gap_eV": {"r²SCAN+rVV10": 1.61, "HSE06-D3(BJ)": 2.01}, "band_edges_from_the_vacuum_eV": {"r²SCAN+rVV10": {"highest_filled": -5.08, "lowest_empty": -3.47}, "HSE06-D3(BJ)": {"highest_filled": -5.32, "lowest_empty": -3.31}}, "dipole_e_Å": 0.11}, {"state": "the leaving gas", "is": "a molecule of HCl", "lengths_Å": {"H145–Cl144": 1.28}, "stiff_vibrations_per_cm": [2975], "bonded_neighbours_Å": {"Cl144": "H145 1.28", "H145": "Cl144 1.28"}, "loewdin_charges_e": {"Cl144": -0.19, "H145": 0.28, "mean of all atoms": 0.05}, "homo_lumo_gap_eV": {"r²SCAN+rVV10": 7.77, "HSE06-D3(BJ)": 8.29}}]}, "structures": {"about": "Positions in Å of the reacting groups and the atoms that hold them, with the vacuum along +z. The slab is periodic in its plane, so two bonded atoms may be printed a cell apart. The minima and saddles are r²SCAN+rVV10's.", "the path's start": "Si11 6.56 6.16 13.77; Si12 8.91 6.16 13.77; C23 6.17 4.61 12.78; C27 6.17 7.70 12.78; Cl144 5.88 6.16 15.74; H145 5.74 6.05 18.70", "the saddle": "Si11 6.56 6.16 13.77; Si12 8.91 6.16 13.77; C23 6.17 4.61 12.78; C27 6.17 7.70 12.78; Cl144 5.94 6.16 16.00; H145 5.56 6.17 17.53", "the path's end": "Si11 6.50 6.16 13.78; Si12 8.89 6.16 13.79; C23 6.17 4.60 12.75; C27 6.17 7.71 12.75; Cl144 6.11 5.95 17.31; H145 6.05 5.85 18.59"}, "run_times": ["relaxations with the learned potential PET-MAD and D3(BJ) (144 atoms): 33 s on 8 vCPUs (AMD EPYC).", "search for the step's paths with the learned potential PET-MAD and D3(BJ) (145 atoms): 2,157 s on 16 vCPUs (AMD EPYC).", "r²SCAN+rVV10 relaxation in our DFT code, with the learned potential PET-MAD choosing the steps, 3 runs (143 to 145 atoms): 70 to 698 s each on 16 vCPUs (Intel Xeon).", "r²SCAN+rVV10 single point in our DFT code, with a search for lower electronic states, 7 runs (143 to 145 atoms): 151 to 561 s each on 16 vCPUs (AMD EPYC, Intel Xeon, Intel Xeon 6975P-C).", "r²SCAN+rVV10 relaxation of a molecule in our DFT code, with the learned potential PET-MAD choosing the steps, 2 runs (1 to 2 atoms): 11 to 35 s each on 8 vCPUs (AMD EPYC).", "r²SCAN+rVV10 single point of a molecule in our DFT code, with a search for lower electronic states, 2 runs (1 to 2 atoms): 15 to 34 s each on 8 vCPUs (AMD EPYC).", "r²SCAN+rVV10 search for saddles and their ends in our DFT code, with the learned potential PET-MAD choosing the steps (145 atoms): 2,032 s on 16 vCPUs (AMD EPYC).", "rev-vdW-DF2 single point of a molecule in our DFT code, with a search for lower electronic states, 2 runs (1 to 2 atoms): 10 to 23 s each on 8 vCPUs (AMD EPYC).", "RPBE single point of a molecule in our DFT code, with a search for lower electronic states, 2 runs (1 to 2 atoms): 7 to 15 s each on 8 vCPUs (AMD EPYC).", "HSE06-D3(BJ) single point of a molecule in our DFT code, with a search for lower electronic states, 2 runs (1 to 2 atoms): 8 to 12 s each on 8 vCPUs (AMD EPYC, AMD EPYC 9755).", "ωB97M-V single point of a molecule in our DFT code, with a search for lower electronic states, 2 runs (1 to 2 atoms): 18 to 51 s each on 8 vCPUs (AMD EPYC).", "rev-vdW-DF2 single point in our DFT code, with a search for lower electronic states (144 atoms): 122 s on 16 vCPUs (Intel Xeon).", "RPBE single point in our DFT code, with a search for lower electronic states (144 atoms): 108 s on 16 vCPUs (AMD EPYC 9755).", "HSE06-D3(BJ) single point in our DFT code, with a search for lower electronic states (144 atoms): 20 s on one H100.", "ωB97M-V single point in our DFT code, with a search for lower electronic states (144 atoms): 80 s on one H100.", "rev-vdW-DF2 single points on 4 structures in our DFT code, with a search for lower electronic states (145 atoms): 890 s on 16 vCPUs (Intel Xeon).", "RPBE single points on 4 structures in our DFT code, with a search for lower electronic states (145 atoms): 427 s on 16 vCPUs (Intel Xeon).", "HSE06-D3(BJ) single points on 4 structures in our DFT code, with a search for lower electronic states (145 atoms): 72 s on one H100.", "ωB97M-V single points on 4 structures in our DFT code, with a search for lower electronic states (145 atoms): 303 s on one H100.", "r²SCAN+rVV10 force constants by finite differences in our DFT code, 5 runs (143 to 145 atoms): 998 to 2,461 s each on 16 vCPUs (AMD EPYC, AMD EPYC 9755, Intel Xeon).", "r²SCAN+rVV10 force constants by finite differences in our DFT code, 2 runs (1 to 2 atoms): 24 to 33 s each on 8 vCPUs (AMD EPYC, AMD EPYC 9755)."]}